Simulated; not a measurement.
{"formula": "InAs", "space_group": "F-43m", "property": "the optical frequencies, with the atoms that move in each", "method": {"name": "lattice dynamics at Γ, starting from the crystal as relaxed in r²SCAN+D4", "program": "our DFT code", "run_in": "r²SCAN+D4", "as_run": ["Our DFT code calculated the vibrations at Γ from displacements in r²SCAN+D4, for the relaxed crystal."], "in_general": "The harmonic frequencies at the zone centre of the primitive cell are calculated in the ground state's own method and magnetic order, for a metal or an insulator. They leave out the longitudinal shift, anharmonicity and the rest of the zone, so they can't show that a crystal is stable. Against 15 or more crystals' measurements, r²SCAN's and HSE06's highest frequency was typically 2 or 3% off, more if soft. Our DFT code gives the force constants, or VASP the forces on displaced atoms, from which our own scripts take them. The scripts impose the crystal's symmetry and the acoustic sum rule, and find the modes."}, "notes": ["Our DFT code calculated the vibrations at Γ from displacements in r²SCAN+D4, for the relaxed crystal."], "structure": {"cell": {"a": 6.088}, "sites": [["In", "4a", 0, 0, 0], ["As", "4c", 0.25, 0.25, 0.25]], "relaxed_in": "r²SCAN+D4", "starting_structure": "a measured one from the Crystallography Open Database"}, "values": {"lowest_optical_vibration_at_Γ_in_cm⁻¹": 213, "highest_vibration_at_Γ_without_the_longitudinal_shift_in_cm⁻¹": 213}, "notes_on_the_results": {"notes": ["Optical vibrations at Γ in cm⁻¹: 213 (×3). Its kinetic energy is 61% As and 39% In. In a polar crystal these are the transverse frequencies.", "Each element's frequency in cm⁻¹, if one of its atoms moved in every primitive cell, all in step, with the other atoms held, as a root mean square over sites and directions: In 134 and As 166. The root mean square of all the frequencies at Γ, with the three acoustic ones as zero, is 151 cm⁻¹."]}, "run_times": {"this_calculation": ["Our DFT code, r²SCAN+D4 finite-difference Γ-point phonons with their ground state (2 atoms, 9×9×9 k-mesh): 8 s on 4 vCPUs (Intel Xeon)."]}}